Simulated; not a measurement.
{"formula": "TaNi4Ga3", "space_group": "R-3m", "property": "optical response and colour of a metal", "method": {"name": "r²SCAN", "program": "dft", "known_error": "In our tests on 21 metals, its reflectance near 633 nm missed the measured one by 4 percentage points in the median, but by 19 to 28 in copper, TiN and AuAl₂, and in an earlier test by 38 in VN."}, "notes": ["The spectrum is that of independent particles, without local fields or spin–orbit coupling. The free electrons' damping isn't calculated, but taken as 0.1 eV. The transitions between bands are smeared by 0.1 eV, and their lifetimes, which would smooth peaks and dips, are left out.", "A reflectance is a flat surface's at normal incidence, and the colour is that of its mirror reflection in daylight. They and ε are means over polarisations. The film is free-standing and has that mean ε, and the sunlight is AM1.5G. The sphere is far smaller than the wavelength, and a value for a range is a mean over photon energy.", "The lowest plasmon is taken as the first energy at which ε₁ rises through zero with an ε₂ under 2, or under 5 if that zero is sharp. The strongest peak of energy loss can lie far higher. Over 8 eV ε₁ often grazes zero, so the plasmon can be many eV wide, and another zero could have counted. Its energy hasn't been tested against measurement."], "values": {"unscreened_plasma_energy_of_free_electrons_eV": 4.13, "polarisation_of_plasmon_and_onset": "none, as they are those of the mean ε", "lowest_plasmon_eV": 16.31, "interband_onset_eV": null, "reflectance_percent": {"450 nm": 48, "550 nm": 47, "633 nm": 48, "650 nm": 49}, "permittivity_at_633_nm": {"ε1": 4.8, "ε2": 18}, "interband_ε2": {"0.5 eV": 46, "0.75 eV": 36, "1 eV": 22, "1.25 eV": 19, "1.5 eV": 20, "2 eV": 17, "3 eV": 16, "5 eV": 10}, "colour_CIELAB": {"L*": 75, "a*": -1, "b*": -1, "C*": 1}, "sunlight_absorbed_by_an_opaque_piece_percent": 46, "daylight_through_a_10_nm_film_percent": 25, "width_of_hyperbolic_range_eV": 0.0, "absorption_of_a_small_sphere_in_water_um2_per_um3": {"400 to 700 nm": 12, "700 to 1350 nm": 6.2}, "mean_interband_ε2_from_800_to_2500_nm": 27}, "structure": {"cell": {"a": 4.122, "c": 20.488}, "sites": [["Ta", "3a", 0, 0, 0], ["Ni", "6c", 0, 0, 0.1256], ["Ni", "6c", 0, 0, 0.3807], ["Ga", "3b", 0, 0, 0.5], ["Ga", "6c", 0, 0, 0.2524]], "relaxed_in": "r²SCAN", "starting_structure": "a calculated one from the Alexandria database"}, "ground_state": {"method": "r²SCAN", "program": "dft", "energy_above_hull_meV_per_atom": 76, "magnetic_order": "none"}, "notes_on_the_results": {"notes": ["The free electrons' plasma energy is 4.13 eV (4.1 across c and 4.2 along c). The mean ε₁ first rises through zero at 1.17 eV, but with an ε₂ of 19 that is too damped to count as a plasmon. The lowest zero that is sharp, or has little loss, is the plasmon at 16.31 eV.", "The mean ε₂ of the transitions between bands is already over 1 at 0.3 eV, the lowest energy that is looked at, so no onset is given. A clear window, in which it stays under 1 just above the plasmon, is looked for only where the plasmon lies under 5 eV.", "The absorption of a small sphere of it in water has no strong, clear peak between 0.5 and 5 eV, but rises to 47 μm² per μm³ by 5 eV. The sphere's plasmon needs ε₁ near −3.5 and a small ε₂.", "From 4.29 eV to 5.59 eV, ε₁ is negative for one polarisation and positive for another, and that is the widest of several such stretches. But to count as hyperbolic it has to be larger in size than ε₂ in both, and no such range is 0.05 eV wide. Within that stretch it comes nearest at 4.64 eV, where ε is 1.5 + 11i across c and −5.3 + 13i along c."]}, "run_times": {"this_property": ["r²SCAN single point with independent-particle optics (8 atoms, 784 k-points, 121 bands, k·p interpolation between the k-points): 2.2 min on 4 vCPUs (Intel Xeon)."]}}